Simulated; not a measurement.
{"formula": "ZnIn2S4", "space_group": "P-3m1", "property": "quasiparticle band gap", "method": {"name": "G₀W₀ from r²SCAN, without phonons or spin–orbit coupling, but for the values that name the coupling", "program": "dft", "known_error": "In our tests on 16 semiconductors with heavy atoms, none an oxide, G₀W₀ from r²SCAN missed the measured band gap by 0.2 eV on average without spin–orbit coupling, and by 0.13 with it."}, "notes": ["For the gap with spin–orbit coupling, each band edge is moved as the coupling moves it in r²SCAN.", "The DFT code gives the quasiparticle levels, and our own scripts extrapolate them in plane waves and k-points and interpolate them onto a denser mesh of k-points.", "Coordinates of k are in the reciprocal axes of the conventional cell.", "The remaining notes are on the crystal's structure and ground state.", "A real form can lie above another if it is made at high pressure or temperature. DFT can also misrank two forms, as r²SCAN puts rutile above anatase, and hcp Co above bcc."], "caution": "The crystal's structure or ground state is in some doubt; see the notes after the results.", "structure": {"cell": {"a": 3.883, "c": 24.776}, "sites": [["Zn", "2d", "1/3", "2/3", 0.0421], ["In", "2c", 0, 0, 0.2316], ["In", "2d", "1/3", "2/3", 0.6068], ["S", "2d", "1/3", "2/3", 0.1835], ["S", "2d", "1/3", "2/3", 0.4388], ["S", "2d", "1/3", "2/3", 0.703], ["S", "2d", "1/3", "2/3", 0.9384]], "relaxed_in": "r²SCAN+rVV10", "starting_structure": "a measured one from the Crystallography Open Database"}, "values": {"band_gap_eV": 1.34, "gap_type": "indirect, but nearly direct", "valence_top_at": "near k = (0.09, 0.09, 0)", "conduction_bottom_at": "Γ", "least_direct_gap_eV": 1.4, "least_direct_gap_at": "Γ", "numerical_error_eV": 0.1, "quasiparticle_weight_at_valence_top": 0.75, "quasiparticle_weight_at_conduction_bottom": 0.78, "gap_between_the_same_states_in_r²SCAN_eV": 0.52, "gap_between_the_same_states_with_bare_exchange_eV": 7.0, "band_gap_with_spin_orbit_eV": 1.34, "least_direct_gap_with_spin_orbit_eV": 1.39}, "measured": ["Measured on ZnIn2S4 (phase not stated): band gap 2.6 eV (single crystal, photoelectric measurements).", "Measured on ZnIn2S4 (hexagonal, P63mc): band gap 2.5 eV (powder, 300 K, UV-Vis diffuse reflectance).", "Measured on ZnIn2S4 (phase not stated): band gap 2.59 eV.", "Measured on ZnIn2S4 (hexagonal, P63mc): optical gap 2.44 eV (powder, hydrothermal flower-like particles about 1 um across, approximate value, UV-vis diffuse reflectance)."], "ground_state": {"method": "r²SCAN+rVV10", "program": "dft", "energy_above_hull_meV_per_atom": 83, "band_gap_eV": 0.51, "magnetic_order": "none"}, "notes_on_the_results": {"notes": ["G₀W₀ starts from r²SCAN without rVV10, whose gap on this structure is 0.52 eV.", "At their nearest, the two edges' k-points lie 0.29 Å⁻¹ apart.", "In r²SCAN+rVV10 the valence-band top lies elsewhere, at Γ. G₀W₀ puts the band there 0.06 eV below its own top.", "On 49 k-points, with the screening and the empty bands cut off at 100 eV, G₀W₀'s gap is an unconverged 1.30 eV. Extrapolating the mesh, from 25 and 49 points, changes that by +0.02 eV. Extrapolating the basis, by runs with harder PAW files and cutoffs of up to 260 eV on a coarser mesh, and by a remainder that is fitted to higher cutoffs in small cells, changes it by +0.02 eV. An edge lies between the mesh's points, where the correction is interpolated. The numerical error is about ±0.10 eV, mostly from interpolating between the mesh's k-points.", "Spin–orbit coupling changes r²SCAN's gap by under 0.02 eV.", "The remaining notes are on the crystal's structure and ground state.", "The crystal's relaxation moved far from the starting structure.", "The crystal lies 83 meV per atom above another structure of this formula, one from the Materials Project in space group Fd-3m."]}, "run_times": {"this_property": ["G₀W₀@r²SCAN quasiparticle energies with their ground state, 3 runs (14 atoms): from 11 s (25 k-points, 797 bands, 100 eV screening cutoff) to 2.1 min (4 k-points, 3,166 bands, 260 eV screening cutoff) on 16 vCPUs, summing to 2.6 min.", "G₀W₀@r²SCAN quasiparticle energies with their ground state, 3 runs (14 atoms, 4 k-points): from 33 s (797 bands, 100 eV screening cutoff) to 2.2 min (1,643 bands, 165 eV screening cutoff) on 4 vCPUs (Intel Xeon), summing to 3.8 min.", "r²SCAN+rVV10 single point with band energies (14 atoms, 144 k-points, bands at 11 k-points): 10 s on 16 vCPUs (Intel Xeon).", "r²SCAN+rVV10 single point with band energies (14 atoms, 144 k-points, bands at 1 k-point): 16 s on 4 vCPUs (Intel Xeon).", "r²SCAN single point, 2 runs (14 atoms): 8 s (36 k-points) and 13 s (144 k-points) on 4 vCPUs (AMD EPYC).", "r²SCAN single point with band energies (14 atoms, 144 k-points, bands at 72 k-points): 10 s on 16 vCPUs (AMD EPYC).", "r²SCAN single point with band energies (14 atoms, 144 k-points, bands at 18 k-points): 16 s on 4 vCPUs (AMD EPYC).", "r²SCAN+SOC single point with band energies (14 atoms, 98 k-points, with a search for the band edges over many further k-points): 17 s on 16 vCPUs (Intel Xeon).", "r²SCAN single point with band energies (14 atoms, 144 k-points, bands at 1 k-point): 21 s on 4 vCPUs (Intel Xeon).", "Together these used 72 vCPU-minutes."]}}